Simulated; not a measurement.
{"what": "Modifying a surface, as before an etch: H replaced by I, on Si₀.₅Ge₀.₅(100)-(2×1), with one H on each dimer atom", "coverage": "4 exchanges in the cell, which is 3.3 per nm², or 1/2 for each (1×1) cell of the unreconstructed face", "series": "The coverage changes, through 1, 2, 4, 6 and 8 in the cell.", "method": "Plane-wave PAW DFT in our DFT code, with a smooth cutoff centred on 570 eV, a Γ-centred 3×3 mesh, a dipole correction, and Gaussian smearing of 0.02 eV, extrapolated to zero. Slabs and gases were relaxed in r²SCAN+rVV10. RPBE, rev-vdW-DF2 and HSE06 are single points on the r²SCAN+rVV10 structures and lattice, and of those only rev-vdW-DF2 has dispersion. The cell keeps the untreated lattice, so a modified layer can be strained. Energies have no zero-point, thermal or spin–orbit terms, and none is a barrier. Each slab's energy had a search for lower electronic states, spin-polarised ones included (a lighter one in HSE06). Each gas is the lowest of a few shapes, in each functional's own lowest spin, which needn't be the measured ground state.", "starting_surface": "Ge₂₈H₂₄Si₂₈, over 122.5 Å². The slab was cut from the bulk crystal, with 7 atomic layers and an H-capped back. The lowest 2 layers and their H are held. The alloy is one random arrangement, with each layer half Ge and every dimer Si–Ge, whereas Ge gathers at a real face.", "search": "Basin hopping with short anneals, on the learned potentials PET-MAD-XS and PET-MAD-S (1.6), which have no spin, tried 4,780 structures, with the added atoms on the surface, in its bonds and beneath it. The lowest structures with other added elements were also tried here, first on a learned potential. The surface's own atoms could move, but none was added or lost beyond the exchange, which fixes only the net composition. A structure didn't count if a molecule had come off (but for a hydride that hydrogen bonds hold), if two like added atoms had bonded, if one lay among the held atoms, or if it stood over 6 Å above the starting top. Nor did a plain overlayer beneath which Si and Ge had changed places, though in r²SCAN+rVV10 two such exchanges together lowered the bare face's mean reaction energies with H, F, Cl and Br by 1 to 14% (0.06 to 0.77 eV a cell). DFT calculated 16 of them and relaxed 15, with PET-MAD-S choosing the optimiser's steps. The lowest in this cell needn't be the real surface's form, nor one that it can reach.", "known_errors": "This kind's check against measurements passed for structures, and missed for energies and levels. In r²SCAN+rVV10, 25 bond lengths of adatoms on metals, Si and Ge were off by a mean 1.3% (0.03 Å), and the commonest site was right in all 30 layers, though for I on Ni(100) the lowest structure was a rebuilt one, and not the measured overlayer. It overbound H, O, Cl and I on metals by a mean 12% of the bond to the free atom (0.41 eV in 14 cases, against a mark of 8%), and by 28% in the four with a halogen. On those 14, rev-vdW-DF2 erred by 12% and RPBE by 5%. They take the lowest calculated coverage, which can be below the measured one. In r²SCAN+rVV10, eight changes of a work function, ionisation energy or electron affinity were off by a mean 38% (0.51 eV, against a mark of 25%), and 11 of 12 measured signs were right. The largest error was 87% (2.6 eV), for O on diamond, where the search found a rebuilt layer that the real surface needn't have. No binding energy was checked on a semiconductor. Against nine measured enthalpies of reactions among main-group gases, the bare electronic energies were off by a mean 2% (0.16 eV) in r²SCAN+rVV10, 8% in RPBE, 5% in rev-vdW-DF2 and 2% in HSE06. Against four of tungsten's fluorides, which also lack spin–orbit coupling, r²SCAN+rVV10 overbound by a mean 7% (0.9 eV). Removal energies haven't been checked against measurements, and aren't etch rates. They can jump by several eV between coverages, with how well the hole heals. Of about 1,600 whose remaining atoms another calculation also reached, a fifth were over 10% lower with the rest in its lowest known form. RPBE's removal energies can be far below the others'. In one test each on Si, TiN and HfO₂, relaxing the slabs in RPBE at its own volume raised them by 1, 5 and 19% (up to 0.65 eV), which closed under a fifth of that difference. A second search, twice as hard and from another seed, ended over 0.05 eV a cell above or below the first in 3 of 78 plain overlayers, and in 33 of 76 rebuilt layers. Those 33 differed by a median 3% of the mean reaction energy (0.04 eV), and four by over 10%. On the same structures and one k-point, VASP differed from our DFT code by a mean 0.7% in both 173 reaction energies (0.01 eV) and 100 removal energies (0.03 eV).", "lowest_structure_in_r²SCAN+rVV10": "The added atoms lie on the surface, and break none of its back bonds.", "reaction_energies_eV (negative is downhill)": [{"reaction": "H(surface) + HI(g) → I(surface) + H₂(g)", "mean_from_the_starting_surface": {"r²SCAN+rVV10": -0.99, "RPBE": -0.73, "rev-vdW-DF2": -1.01, "HSE06": -0.75}, "methods_on_its_sign": "they agree", "mean_from_2_to_4_in_the_cell": {"r²SCAN+rVV10": -0.98, "RPBE": -0.69, "rev-vdW-DF2": -1.0, "HSE06": -0.72}}, {"reaction": "H(surface) + 1/2 I₂(g) → I(surface) + 1/2 H₂(g)", "mean_from_the_starting_surface": {"r²SCAN+rVV10": -1.04, "RPBE": -0.76, "rev-vdW-DF2": -1.02, "HSE06": -0.82}, "methods_on_its_sign": "they agree"}], "taking_off_an_atom": {"about": "The energy to take one atom of the surface into the gas, alone or with ligands from within 5 Å. PET-MAD-S ranked up to 12 unlike atoms that have enough within that reach, mostly with only their own and the nearest others, and DFT relaxed what the easiest of those left behind. That had no further search, so each value is an upper bound on its reaction's energy in this cell. A lone atom was taken from a modified site. Bonds and moves are net changes, since a like atom can drop into the hole. Only these products were tried.", "from_this_surface": [{"leaves_as": "GeI(g)", "its_unpaired_electrons_in_r²SCAN+rVV10": 1, "energy_eV": {"r²SCAN+rVV10": 5.37, "RPBE": 3.96, "rev-vdW-DF2": 4.78, "HSE06": 5.05}, "methods_on_the_sign": "they agree", "bonds_cut": {"Ge–Ge": 2, "Ge–Si": 1}, "its_ligands": "It had 1 of its 1 ligand already.", "atoms_tried": 8, "largest_move_of_the_rest_Å": 1.08}, {"leaves_as": "SiI₄(g)", "its_unpaired_electrons_in_r²SCAN+rVV10": 0, "energy_eV": {"r²SCAN+rVV10": 6.03, "RPBE": 4.15, "rev-vdW-DF2": 5.46, "HSE06": 5.36}, "methods_on_the_sign": "they agree", "bonds_cut": {"Ge–Si": 3, "Si–H": 1, "Ge–I": 4}, "net_bonds_gained_by_the_rest": {"Ge–H": 1}, "its_ligands": "It had none of its 4 ligands, and took 4 from other atoms.", "atoms_tried": 3, "largest_move_of_the_rest_Å": 1.93, "with_the_rest_in_its_lowest_known_form": {"about": "Another calculation reached a lower structure of the remaining atoms, from another starting surface on the same held atoms. Getting there from this one may take several hops, which weren't calculated.", "energy_eV": {"r²SCAN+rVV10": 5.43, "RPBE": 3.34, "rev-vdW-DF2": 4.63, "HSE06": 4.68}}}], "from_the_starting_surface": [{"leaves_as": "SiH(g)", "its_unpaired_electrons_in_r²SCAN+rVV10": 1, "energy_eV": {"r²SCAN+rVV10": 6.18, "RPBE": 5.19, "rev-vdW-DF2": 5.57, "HSE06": 5.98}, "methods_on_the_sign": "they agree", "bonds_cut": {"Ge–Si": 2, "Si–Si": 1, "Si–H": 1, "Ge–H": 1}, "net_bonds_gained_by_the_rest": {"Si–H": 1}, "its_ligands": "It had 1 of its 1 ligand, but by the net change it left 1 of those behind, and took 1 from other atoms.", "atoms_tried": 10, "largest_move_of_the_rest_Å": 1.93}, {"leaves_as": "GeH(g)", "its_unpaired_electrons_in_r²SCAN+rVV10": 1, "energy_eV": {"r²SCAN+rVV10": 5.93, "RPBE": 4.78, "rev-vdW-DF2": 5.34, "HSE06": 5.79}, "methods_on_the_sign": "they agree", "bonds_cut": {"Ge–Ge": 2, "Ge–Si": 1}, "its_ligands": "It had 1 of its 1 ligand already.", "atoms_tried": 10, "largest_move_of_the_rest_Å": 1.14, "with_the_rest_in_its_lowest_known_form": {"about": "Another calculation reached a lower structure of the remaining atoms, from another starting surface on the same held atoms. Getting there from this one may take several hops, which weren't calculated.", "energy_eV": {"r²SCAN+rVV10": 5.74, "RPBE": 4.57, "rev-vdW-DF2": 5.11, "HSE06": 5.59}}}]}, "the_modified_layer": {"about": "All in r²SCAN+rVV10, as means over each group. For the surface's own atoms, two numbers are the values before and after the modification. Bonds are judged by distance. A back bond joins two of the starting surface's atoms, other than H and terminal groups, and counts as broken once it's 25% longer or another atom has gone into it. ICOHP (more negative for a stronger covalent bond, and not a bond energy) and the bond order ICOBI come from our DFT code's own, still provisional projection, and compare only between bonds of the same elements. Bader's charges are left out where their basins are in doubt. Löwdin's depend on the projection, and show only trends.", "added_atoms": [{"atoms": "4 I, bonded to 1 Ge", "height_over_those_Å": 2.34, "Bader_charge_e": -0.33, "Löwdin_charge_e": -0.1, "I–Ge": {"length_Å": 2.544, "ICOHP_eV": -5.0, "ICOBI": 0.93}}], "lowest_and_highest_added_atom_over_the_starting_top_Å": [0.79, 0.88], "mean_distance_to_the_nearest_like_added_atom_Å": {"I": 5.08}, "the_surface's_atoms": [{"atoms": "4 Ge, bonded to 1 I of the added atoms", "rise_Å": -0.04, "Bader_charge_e": [0.14, 0.08], "change_of_Löwdin_charge_e": 0.04, "back_bonds_an_atom": {"before": 3.0, "kept": 3.0}, "kept_back_bonds": {"to": "Ge, Si", "length_Å": [2.431, 2.436], "ICOHP_eV": [-5.16, -5.1], "ICOBI": [0.913, 0.876]}}], "broken_back_bonds_in_the_cell": 0}, "levels_eV": {"about": "The edges are the highest filled and lowest empty levels on the mesh, from the vacuum over the top face. The whole slab's are often states of its untreated back, so the upper half's take only levels with a third or more of their weight above about the starting slab's middle, and can jump by 1 eV or more as a level crosses that share. They are a thin slab's, which may be surface states, and aren't the bulk's ionisation energy or electron affinity.", "edges": {"r²SCAN+rVV10": {"before": {"whole_slab": [-5.04, -3.58], "upper_half": [-5.04, -3.58]}, "after": {"whole_slab": [-5.8, -4.39], "upper_half": [-5.8, -4.39]}}, "HSE06": {"before": {"whole_slab": [-5.24, -3.4], "upper_half": [-5.24, -3.4]}, "after": {"whole_slab": [-6.05, -4.25], "upper_half": [-6.05, -4.25]}}}, "rise_of_the_vacuum_level_over_the_held_atoms'_potential": {"r²SCAN+rVV10": 0.8, "RPBE": 0.75, "rev-vdW-DF2": 0.73, "HSE06": 0.84}}, "other_structures": {"others_that_r²SCAN+rVV10_relaxed_to_within_0.01_to_0.2_eV_a_cell": 5, "some_with_other_sites_or_bonds (which needn't be the next lowest)": [{"r²SCAN+rVV10_energy_above_this_one_eV_a_cell": 0.06, "added_atoms": "4 I bonded to 1 Si. Broken bonds of the surface's own: 0."}, {"r²SCAN+rVV10_energy_above_this_one_eV_a_cell": 0.29, "added_atoms": "4 I bonded to 1 Ge. Broken bonds of the surface's own: 2. New ones: 2."}]}, "structure": {"about": "Relaxed in r²SCAN+rVV10, in Cartesian Å, and without its 53 deepest atoms.", "cell": [[11.067, 0.0, 0.0], [0.0, 11.067, 0.0], [0.0, 0.0, 30.0]], "added": ["I 8.48 2.71 13.48", "I 2.49 2.82 13.44", "I 2.98 8.25 13.44", "I 8.04 8.48 13.40"], "others": ["H 10.86 5.66 12.57", "H 5.34 0.06 12.54", "H 5.72 5.48 12.54", "H 0.17 11.00 12.50", "Si 10.54 6.04 11.17", "Si 5.01 0.44 11.15", "Si 6.05 5.09 11.14", "Ge 7.77 3.33 11.12", "Si 0.50 10.61 11.10", "Ge 3.27 2.18 11.10", "Ge 2.26 8.88 11.08", "Ge 8.81 7.78 11.07", "Ge 4.24 4.10 9.94", "Ge 6.82 1.42 9.93", "Ge 1.28 6.97 9.92", "Si 9.79 9.63 9.90", "Ge 9.65 4.25 9.85", "Si 6.97 6.83 9.84", "Si 4.10 9.79 9.84", "Si 1.44 1.28 9.82", "Si 5.54 8.31 8.64", "Ge 8.34 11.06 8.63", "Ge 2.73 5.49 8.61"]}, "run_times": ["r²SCAN+rVV10 relaxation of the starting surface in our DFT code, with other functionals' single points (80 atoms): 508 s on 16 vCPUs (AMD EPYC).", "r²SCAN+rVV10 relaxations of a gas in our DFT code, with other functionals' single points, 7 runs (2 to 5 atoms): 29 to 682 s each on 8 vCPUs (AMD EPYC).", "relaxations with the treatment undone, on the learned potential PET-MAD-S (1.6): 88 s on 16 vCPUs (AMD EPYC).", "r²SCAN+rVV10 relaxations of the surfaces that products leave behind, in our DFT code, with other functionals' single points, 3 runs (78 atoms): 1,415 to 9,398 s each on 16 vCPUs (AMD EPYC, Intel Xeon).", "HSE06 single points in our DFT code, from r²SCAN+rVV10's states (80 atoms): 94 s on one H200.", "HSE06 single points in our DFT code, from r²SCAN+rVV10's states (78 atoms): 52 s on one H100.", "basin hopping on the learned potentials PET-MAD-XS and PET-MAD-S (1.6), 2 runs (80 atoms): 771 to 1,389 s each on 16 vCPUs (AMD EPYC, Intel Xeon).", "r²SCAN+rVV10 relaxations of a coverage's candidates in our DFT code, with other functionals' single points (80 atoms): 5,213 s on 16 vCPUs (Intel Xeon).", "relaxations with a learned potential, and not DFT (80 atoms): 1 s on one shared H100.", "HSE06 single points in our DFT code, from r²SCAN+rVV10's states (80 atoms): 6,742 s on 32 vCPUs (Intel Xeon).", "a look for atoms to remove, on the learned potential PET-MAD-S (1.6): 29 s on 16 vCPUs (AMD EPYC)."]}